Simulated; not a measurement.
{"formula": "K2Np3SnS8", "space_group": "R3m", "property": "magnetic ground state among collinear orders", "method": {"name": "r²SCAN+rVV10", "program": "dft", "known_error": "On compounds of Ce, Yb and the actinides in our tests, it told rightly whether a magnet has a net moment or is an antiferromagnet in 29 of 41, and gave moments to 30 of 43 that have no magnetic order."}, "notes": ["The moments are spins alone, and a site's is that within a sphere whose radius is about 0.4 of its atom's shortest bond.", "A label such as S1 counts that element's sites, in the structure's order.", "The values with spin–orbit coupling rest on a further run, with no atom moved and the spins started along c. All the others leave it out. A small change in an actinide's spin doesn't show that the coupling matters little.", "A partly filled 5f shell has several states in r²SCAN, and a calculation can end in one that is up to 0.1 eV per atom above the lowest, with another gap and another ranking of the magnetic orders.", "The moments on neptunium are the spins alone, without the orbital moment, which opposes the spin and is usually as large or larger. The real moments on neptunium, and their order, may be quite different, or they may vanish.", "The fillings of the 5f orbitals in these states weren't compared, so some of the difference between them may not be a coupling of the spins.", "r²SCAN puts the filled 5f levels of neptunium too high and the empty ones too low, so the real gap may be much wider than r²SCAN's."], "caution": "Some of these results are doubtful; see the notes after them.", "structure": {"cell": {"a": 8.062, "c": 22.828}, "sites": [["K", "3a", 0, 0, 0], ["K", "3a", 0, 0, 0.3644], ["Np", "9b", 0.1644, 0.8356, 0.1994], ["Sn", "3a", 0, 0, 0.7533], ["S", "3a", 0, 0, 0.1346], ["S", "3a", 0, 0, 0.5916], ["S", "9b", 0.1626, 0.8374, 0.4671], ["S", "9b", 0.1812, 0.8188, 0.9276]], "relaxed_in": "r²SCAN+rVV10", "starting_structure": "a calculated one from the Alexandria database"}, "values": {"magnetic_order": "antiferromagnetic", "kind_of_order_is_decided_in_this_method": true, "net_moment_μB_per_formula_unit": 0.0, "site_moments_μB": {"Np": [2.91, -2.91], "S1": [0.06, -0.06], "S3": [0.06, -0.06, 0.0], "S4": [0.08, -0.08]}, "with_spin_orbit": {"sizes_of_spin_moments_μB": {"Np": 2.74}}, "without_it_on_the_same_k_points": {"sizes_of_spin_moments_μB": {"Np": 2.91}}, "list_of_orders": [{"order": "the ground state's order (spins opposed in none of the Np–Np pairs at 3.98 Å, 2/3 at 4.09 Å and 2/3 at 6.98 Å)", "energy_meV_per_magnetic_atom": -77}, {"order": "spins opposed in 2/3 of the Np–Np pairs at 3.98 Å, none at 4.09 Å and 2/3 at 6.98 Å", "energy_meV_per_magnetic_atom": -72}, {"order": "spins opposed in 2/3 of the Np–Np pairs at 3.98 Å, 2/3 at 4.09 Å and 2/3 at 6.98 Å", "energy_meV_per_magnetic_atom": -64}, {"order": "spins opposed in 2/3 of the Np–Np pairs at 3.98 Å, 2/3 at 4.09 Å and 1/3 at 6.98 Å", "energy_meV_per_magnetic_atom": -64}, {"order": "parallel spins", "energy_meV_per_magnetic_atom": 0}]}, "ground_state": {"method": "r²SCAN+rVV10", "program": "dft", "energy_above_hull_meV_per_atom": 134}, "notes_on_the_results": {"notes": ["By their coarse meshes of k-points, the list's energies can be several meV off.", "Spins are parallel out to 3.98 Å, and opposed in 2/3 of the Np–Np pairs at 4.09 Å. The spins form (101) layers 3.4 Å apart, two up and two down.", "This is the lowest state found from eight collinear starts. The list's distances and energies, per Np, are from rougher runs with fewer k-points, on the structure relaxed from parallel spins. With the full k-points, and relaxed only where that promised a gain, this state lies 51 meV per Np below parallel spins. Relaxing this order promised next to no gain, so its structure is the one to which the parallel start relaxed. The list leaves out further states, from +0.4 up."]}}